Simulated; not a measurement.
{"formula": "Cu2HgSiSe2S2", "space_group": "Fmm2", "property": "spin–orbit splittings at the band edges", "method": {"name": "r²SCAN with spin–orbit coupling", "program": "dft", "known_error": "In our tests on 11 semiconductors with no atom heavier than tellurium, r²SCAN's split-off energies were typically 5% under the measured ones (in Carrier and Wei, arXiv:cond-mat/0403409), while its gaps are usually too narrow, and its spin splittings have had only one test against measurement (Sakano et al., arXiv:1205.3005)."}, "notes": ["The bands, and so the gap, were made self-consistent with spin–orbit coupling, with no atom moved.", "Coordinates of k are in the reciprocal axes of the conventional cell.", "The remaining notes are on the crystal's structure and ground state.", "r²SCAN puts Cu's and Ag's filled d levels too high, so such a compound's gap is typically 0.6 to 1.1 eV too narrow, and can close."], "caution": "Some of these results are doubtful; see the notes after them.", "structure": {"cell": {"a": 7.92, "b": 7.961, "c": 10.575}, "sites": [["Cu", "8b", 0.25, 0.25, 0], ["Hg", "4a", 0, 0, 0.2378], ["Si", "4a", 0, 0, 0.727], ["Se", "8c", 0, 0.2195, 0.8681], ["S", "8d", 0.2167, 0, 0.6042]], "relaxed_in": "r²SCAN", "starting_structure": "a calculated one from the Open Quantum Materials Database"}, "values": {"r²SCAN_gap_without_the_coupling_eV": 0.54, "r²SCAN_gap_with_the_coupling_eV": 0.53, "valence_top_at": "near k = (0, 0.01, 0)", "conduction_bottom_at": "near k = (0, 0.01, 0)", "valence_spin_splitting_meV": 3, "valence_spin_splitting_coefficient_α_eV_Å": 0.16, "conduction_spin_splitting_meV": 6, "conduction_spin_splitting_coefficient_α_eV_Å": 0.46}, "ground_state": {"method": "r²SCAN", "program": "dft", "energy_above_hull_meV_per_atom": 23, "magnetic_order": "none"}, "notes_on_the_results": {"notes": ["r²SCAN's gap with the coupling, 0.53 eV, is well under HSE06's with spin–orbit coupling, 1.30, which can make the spin splittings many times too large.", "Without the coupling, the valence edge at Γ has three levels within 89 meV. With it, the second pair of levels there lies 57 meV lower than the first, and the third 98 meV lower. The closest fit to one threefold level has a split-off energy of 34 meV. That doesn't count as a value, since unrelated levels can fit so small an energy by chance.", "Without the coupling, the conduction edge isn't a threefold level that lies clear of the other bands, so it gets no split-off energy.", "Spins at the valence edge: the band's two branches lie 3.0 meV apart. The edge lies 0.017 Å⁻¹ from Γ, where time reversal makes them meet, and 1.0 meV higher than the band there. Near Γ they part by 2αk, with a linear coefficient α of 0.16 eV Å along [0 1 0], 0.10 along [1 0 0], and next to nothing at right angles to both. The spins circle round the point at right angles to k, in Rashba's pattern. Their component along any one axis makes up at most 76% of their squared length, with each direction of k weighted by its splitting squared. But the spin–orbit field that splits the branches keeps less to one axis than the spins do, since they follow it more fully along some axes than along others. The field's share, which is the largest α² over the sum of α² along α's three principal axes, is 72%, and counts as the overall share.", "Spins at the conduction edge: the band's two branches lie 5.7 meV apart. The edge lies 0.006 Å⁻¹ from Γ, where time reversal makes them meet, and 1.6 meV lower than the band there. Near Γ they part by 2αk, with a linear coefficient α of 0.46 eV Å along [0 1 0], 0.24 along [1 0 0], and next to nothing at right angles to both. The spins circle round the point at right angles to k, in Rashba's pattern. Their component along any one axis makes up at most 78% of their squared length, with each direction of k weighted by its splitting squared."]}, "run_times": {"this_property": ["r²SCAN+SOC single point with band energies (8 atoms, 96 k-points, with a search for the band edges): 1.9 min on 16 vCPUs (Intel Xeon)."]}}